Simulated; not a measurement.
{"formula": "Pd7AuAs2", "space_group": "I4/mmm", "property": "orbital make-up of the electronic states", "method": {"name": "r²SCAN, with Löwdin's projections of the states", "program": "our DFT code", "known_error": "In our tests on 61 crystals, our DFT code and VASP agreed within 0.05 eV on a centre and 1 point on a share nine times in ten, but another choice of orbitals often changes a share by 10 to 60% of itself, and typically moves a centre by 0.1 eV, or by 0.3 for an early metal's d and 0.7 for a metal's p."}, "notes": ["Our DFT code projects the states on free atoms' orbitals, made orthogonal by Löwdin's method, and our own script averages over energy, so counts and shares are approximate.", "A shell's centre is the mean energy of the middle 80% of its filled states, over all its element's atoms, and its marks are the means around their 10% and 90% points. Its count includes its share of the bonds, so a formally empty shell has one too.", "Energies are from the Fermi level, and states are counted down to −12 eV, or −17 for As 4s and As 4p. A shell may have gaps between its marks, so its centre is a mean and needn't be a level. Weight in a distant band can pull a mark far out, and the centre too.", "Densities of states are of both spins, and are converged to about 5%, except beside narrow peaks and in dips. Those at the Fermi level are averaged over about 0.1 eV, so beside a steep edge they take in its tail.", "The rest of the states lies in shells that aren't named, such as most elements' outer s, or in no orbital, as between the atoms. Most metals' empty p shells aren't projected on, so their neighbours' counts and shares take in part of that weight.", "These states are calculated without spin–orbit coupling, which would split Au 5d."], "values": {"filled_shells": {"Pd 4d": {"electrons_per_atom": 9.2, "centre_eV": -3.03, "lower_mark_eV": -5.3, "upper_mark_eV": -1.1}, "Au 5d": {"electrons_per_atom": 9.7, "centre_eV": -3.92, "lower_mark_eV": -5.2, "upper_mark_eV": -1.3}, "As 4s": {"electrons_per_atom": 1.6, "centre_eV": -12.4, "lower_mark_eV": -13.2, "upper_mark_eV": -5.1}, "As 4p": {"electrons_per_atom": 3.4, "centre_eV": -5.18, "lower_mark_eV": -6.6, "upper_mark_eV": -1.2}}, "states_at_the_fermi_level_per_eV_per_atom": 0.51, "mean_states_per_eV_per_atom_in_ranges_from_the_fermi_level": {"−1.5 to 0 eV": 0.91, "−0.3 to 0 eV": 0.41, "0 to 0.3 eV": 0.55, "0 to 1.5 eV": 0.39}, "shares_at_the_fermi_level_percent": {"Pd 4d": 53, "As 4p": 23, "Au 5d": 4, "As 4s": 3, "the rest": 17}, "states_at_the_fermi_level_per_eV_per_atom_of_its_element": {"Pd 4d": 0.39, "Au 5d": 0.22, "As 4s": 0.068, "As 4p": 0.59}}, "structure": {"cell": {"a": 4.024, "c": 20.051}, "sites": [["Pd", "2a", 0, 0, 0], ["Pd", "4d", 0, 0.5, 0.25], ["Pd", "8g", 0, 0.5, 0.1004], ["Au", "2b", 0, 0, 0.5], ["As", "4e", 0, 0, 0.1711]], "relaxed_in": "r²SCAN", "starting_structure": "a calculated one from the Alexandria database"}, "ground_state": {"method": "r²SCAN", "program": "our DFT code", "energy_above_hull_meV_per_atom": 30, "magnetic_order": "none"}, "notes_on_the_results": {"notes": ["Within 1.5 eV of the Fermi level the density of states, per eV and atom and averaged over about 0.1 eV, is highest (1.60) at −1.20 eV. Within 1.5 eV of the Fermi level it is lowest (0.25) at +1.10 eV."]}, "run_times": {"this_property": ["Our DFT code, r²SCAN single point with density of states (10 atoms, 9×9×9 k-mesh, 17×17×17 k-mesh for the density of states): 27 s on 16 vCPUs (AMD EPYC)."]}}